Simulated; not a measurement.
{"material": "Pm-3m YPt₃(100) on P6₃/mcm Hf₅Si₃(10-10)", "family": "joints between two conductors", "design": {"substrate": "Hf5Si3", "film": "YPt3", "fit": 1}, "method": "One abrupt interface between two stoichiometric slabs in vacuum, at 0 K, with the film strained to the substrate. Indices are on the axes of each space group's standard setting. Each crystal was relaxed beforehand in r²SCAN+rVV10 in VASP. The learned potential PET-MAD ranked its faces and endings, and with D3 chose the arrangement, and but for magnetic metals and some other magnets set the film's thinning and inner displacements and each slab's far face, which DFT holds as they are. r²SCAN+rVV10 in our DFT code (PAW, 480 eV, dipole correction) relaxed up to 6 Å on each side of the interface, and the same atoms of each slab alone, for up to three pairs of endings. The values are those of the pair with the highest work of separation less the cost of its two cuts, which is the potential's less what the bare slabs gain in DFT.", "check_against_measurements": {"summary": "The works were compared with published values for 30 pairs. The 6 pairs of solid elements, whose values rest on estimated surface energies, were 0.27 J/m² off (root mean square), but the 24 of a metal on a carbide, nitride or boride, mostly measured as liquid drops and then raised by 28% (the median by which the solid metals' calculated surface energies exceed their liquids' measured surface tensions), were 1.3 J/m² too high on average, and their differences hardly beat predicting none (1.15 against 1.26 J/m²). The work functions of 41 faces, nearly all of elements, were 0.31 eV off, and 0.11 eV too low on average. Works between other compounds, and the distance, are unchecked. About a fifth of the library was added after this comparison: most of its magnets, ordered alloys and semimetals, every crystal of over 24 atoms, and those with Pr, Nd or a noble gas.", "properties": {"work of separation": {"bar": "missed, with an error in a change of 1.18 J/m², against a bar of 0.45 and 1.44 for predicting no change", "least_change_taken_as_resolved": "1.45 J/m²"}, "contact potential": {"bar": "missed, with an error in a change of 0.41 eV, against a bar of 0.30 and 0.82 for predicting no change", "least_change_taken_as_resolved": "0.45 eV"}}}, "warnings": ["Nothing tests how far the two crystals would react in time, or whether this interface could be grown. Other faces, endings or oxygen contents can give very different values."], "caution": "Some of these results are doubtful; see the notes after them.", "substrate": {"formula": "Hf5Si3", "space_group": "P6_3/mcm", "lattice_lengths_A": [7.846, 7.846, 5.456], "face": "(10-10)", "cells_in_the_ending": 1, "outer_planes_before_relaxing": "Hf₂, Hf₂ at 0.5 Å, Si₂ at 0.9 Å, Si₂ at 2.4 Å", "on_the_relaxed_bare_face": "each element's outermost atom lies at a depth of 0.0 Å for Hf and 0.6 Å for Si", "bare_work_function_eV": 3.82}, "film": {"formula": "YPt3", "space_group": "Pm-3m", "lattice_lengths_A": [4.088, 4.088, 4.088], "face": "(100)", "cells_in_the_ending": 1, "outer_planes_before_relaxing": "Pt₂, YPt at 2.0 Å", "on_the_relaxed_bare_face": "each element's outermost atom lies at a depth of 0.0 Å for Pt and 2.0 Å for Y", "note": "The lattice lengths are the unstrained crystal's, and the bare levels the strained film's.", "bare_work_function_eV": 5.35}, "fit": "8 cells of YPt₃(100) on 3 of Hf₅Si₃(10-10), with [010] along [1-210], in 128.4 Å² and 192 atoms; the film is strained by +0.1% and −4.0% in the plane and +2.2% along its normal", "values": {"work_of_separation_J_per_m2": 5.45, "shortest_distance_across_A": 2.3, "contact_potential_eV": 1.53}, "standard_errors": {}, "definitions": {"work_of_separation_J_per_m2": "The energy to part the interface into two relaxed slabs, with the film still strained.", "shortest_distance_across_A": "The shortest distance between an atom of the substrate and one of the film.", "contact_potential_eV": "The film's work function less the substrate's, on the bare faces that join."}, "search": ["the learned potential PET-MAD, with D3's dispersion, relaxed 48 placings of 6 pairs of endings, and has a work of separation of 5.64 J/m² for this one", "Hf₅Si₃ ends, before relaxing and in one cell of its face, in Hf₂, Hf₂ at 0.5 Å, Si₂ at 0.9 Å, Si₂ at 2.4 Å", "YPt₃ ends, before relaxing and in one cell of its face, in Pt₂, YPt at 2.0 Å"], "other_endings": ["in the same DFT with Hf₅Si₃ ending in Hf₂Si₂, Hf₂ at 1.7 Å, Hf₂ at 2.3 Å, Si₂ at 2.7 Å, which ranks 0.45 J/m² behind: contact potential +1.52 eV and work of separation 5.00 J/m², with a bare work function of 3.83 eV for Hf₅Si₃ and Pt–Si nearest across (its joined cell's furthest atom, of Pt, moved 1.77 Å; less sure, for a rearranged joined cell)", "in the same DFT with Hf₅Si₃ ending in Si₂, Hf₂ at 0.4 Å, Hf₂ at 0.9 Å, Hf₂Si₂ at 2.7 Å, which ranks 0.63 J/m² behind: contact potential +0.85 eV and work of separation 4.75 J/m², with a bare work function of 4.50 eV for Hf₅Si₃ and Pt–Si nearest across (its joined cell's furthest atom, of Pt, moved 0.67 Å)"], "bonding": "shortest distance across 2.30 Å (Pt–Si, the film's atom first); contacts within 1.17 times their covalent radii and 0.7 Å of both atoms' shortest: Pt–Si 4.7 per nm² at 2.30–2.44 Å, Pt–Hf 35.8 per nm² at 2.66–3.14 Å", "structure": {"cell_A": [[0.0, 7.846, 0.0], [-16.368, 0.0, 0.0], [0.0, 0.0, 38.4]], "symbols": "Hf Hf Si Si Hf Hf Hf Hf Si Si Si Si Hf Hf Hf Hf Hf Hf Si Si Hf Hf Hf Hf Si Si Si Si Hf Hf Hf Hf Hf Hf Si Si Hf Hf Hf Hf Si Si Si Si Hf Hf Hf Hf Hf Hf Si Si Hf Hf Hf Hf Si Si Si Si Hf Hf Hf Hf Hf Hf Si Si Hf Hf Hf Hf Si Si Si Si Hf Hf Hf Hf Hf Hf Si Si Hf Hf Hf Hf Si Si Si Si Hf Hf Hf Hf Y Pt Pt Pt Y Pt Pt Pt Y Pt Pt Pt Y Pt Pt Pt Y Pt Pt Pt Y Pt Pt Pt Y Pt Pt Pt Y Pt Pt Pt Y Pt Pt Pt Y Pt Pt Pt Y Pt Pt Pt Y Pt Pt Pt Y Pt Pt Pt Y Pt Pt Pt Y Pt Pt Pt Y Pt Pt Pt Y Pt Pt Pt Y Pt Pt Pt Y Pt Pt Pt Y Pt Pt Pt Y Pt Pt Pt Y Pt Pt Pt Y Pt Pt Pt Y Pt Pt Pt", "substrate_atoms": 96, "positions_from_the_learned_potential_A": [[-6.82, 5.98, 6.96], [-9.55, 1.87, 6.97], [-6.81, 0.87, 6.89], [-9.55, 6.98, 6.88], [-6.82, 2.94, 8.54], [-9.55, 4.9, 8.54], [-10.91, 0.0, 9.15], [-8.18, 0.0, 9.14], [-9.54, 2.39, 9.53], [-6.82, 5.46, 9.53], [-6.82, 1.54, 11.01], [-9.55, 6.3, 11.0], [-10.91, 3.92, 11.4], [-8.18, 3.92, 11.4], [-9.55, 0.99, 11.95], [-6.82, 6.86, 11.95], [-6.82, 1.98, 13.66], [-9.55, 5.86, 13.66], [-6.82, 4.78, 13.66], [-9.55, 3.06, 13.66], [-6.82, 6.9, 15.31], [-9.55, 0.95, 15.37], [-10.9, 3.88, 15.91], [-8.19, 3.88, 15.91], [-9.55, 6.3, 16.32], [-6.83, 1.53, 16.35], [-6.86, 5.45, 17.56], [-9.54, 2.33, 17.75], [-10.91, 7.8, 18.25], [-8.18, 7.8, 18.26], [-9.55, 4.87, 18.71], [-6.82, 2.92, 18.94], [-1.37, 5.98, 6.96], [-4.09, 1.87, 6.97], [-1.36, 0.87, 6.89], [-4.1, 6.98, 6.88], [-1.36, 2.94, 8.54], [-4.09, 4.9, 8.54], [-5.46, 0.0, 9.15], [-2.73, 0.0, 9.14], [-4.09, 2.39, 9.53], [-1.36, 5.46, 9.53], [-1.36, 1.54, 11.01], [-4.09, 6.3, 11.0], [-5.46, 3.92, 11.4], [-2.73, 3.92, 11.4], [-4.09, 0.99, 11.95], [-1.36, 6.86, 11.95], [-1.36, 1.98, 13.66], [-4.09, 5.86, 13.66], [-1.36, 4.78, 13.66], [-4.09, 3.06, 13.66], [-1.36, 6.89, 15.36], [-4.09, 0.94, 15.3], [-5.46, 3.93, 15.89], [-2.72, 3.97, 15.91], [-4.07, 6.31, 16.35], [-1.36, 1.55, 16.32], [-1.36, 5.52, 17.75], [-4.05, 2.4, 17.54], [-5.45, 0.0, 18.15], [-2.73, 0.05, 18.25], [-4.09, 4.93, 18.95], [-1.37, 2.98, 18.71], [-12.28, 5.98, 6.96], [-15.0, 1.87, 6.97], [-12.27, 0.87, 6.89], [-15.01, 6.98, 6.88], [-12.28, 2.94, 8.54], [-15.0, 4.9, 8.54], [-0.0, 0.0, 9.15], [-13.64, 0.0, 9.14], [-15.0, 2.39, 9.53], [-12.27, 5.46, 9.53], [-12.28, 1.54, 11.01], [-15.0, 6.3, 11.0], [-0.0, 3.92, 11.4], [-13.64, 3.92, 11.4], [-15.0, 0.99, 11.95], [-12.28, 6.86, 11.95], [-12.28, 1.98, 13.66], [-15.0, 5.86, 13.66], [-12.28, 4.78, 13.66], [-15.0, 3.06, 13.66], [-12.28, 6.9, 15.3], [-15.0, 0.95, 15.31], [-0.01, 3.97, 15.91], [-13.64, 3.92, 15.89], [-15.02, 6.31, 16.35], [-12.26, 1.53, 16.35], [-12.23, 5.45, 17.54], [-15.05, 2.4, 17.56], [-16.37, 0.05, 18.26], [-13.64, 0.0, 18.15], [-15.01, 4.93, 18.95], [-12.27, 2.91, 18.95], [-11.62, 5.89, 31.52], [-9.57, 0.0, 31.17], [-9.57, 5.89, 29.22], [-11.61, 0.0, 29.24], [-11.61, 5.89, 27.13], [-9.57, 0.0, 27.1], [-9.57, 5.96, 25.05], [-11.64, 0.03, 25.01], [-11.67, 5.97, 22.82], [-9.58, 0.1, 23.01], [-9.57, 6.82, 20.55], [-12.37, 0.63, 20.56], [-7.52, 5.89, 31.52], [-5.48, 0.0, 31.17], [-5.48, 5.89, 29.22], [-7.52, 0.0, 29.24], [-7.52, 5.89, 27.13], [-5.48, 0.0, 27.1], [-5.48, 5.85, 25.02], [-7.5, 0.03, 25.01], [-7.47, 5.97, 22.82], [-5.48, 0.0, 23.03], [-6.59, 5.84, 19.8], [-6.7, 0.65, 20.56], [-3.43, 5.89, 31.52], [-1.39, 0.0, 31.17], [-1.39, 5.89, 29.22], [-3.43, 0.0, 29.24], [-3.43, 5.89, 27.13], [-1.38, 0.0, 27.1], [-1.39, 5.88, 25.07], [-3.45, 7.82, 25.01], [-3.51, 5.75, 22.88], [-1.39, 7.75, 23.01], [-1.36, 6.2, 20.11], [-4.18, 7.22, 20.56], [-15.71, 5.89, 31.52], [-13.66, 0.0, 31.17], [-13.66, 5.89, 29.22], [-15.71, 0.0, 29.24], [-15.71, 5.89, 27.13], [-13.66, 0.0, 27.1], [-13.66, 5.85, 25.02], [-15.68, 7.82, 25.01], [-15.64, 5.77, 22.87], [-13.66, 0.0, 23.03], [-12.49, 5.83, 19.78], [-14.9, 7.2, 20.56], [-11.62, 1.96, 31.52], [-9.57, 3.92, 31.17], [-9.57, 1.96, 29.22], [-11.61, 3.93, 29.24], [-11.61, 1.96, 27.13], [-9.57, 3.93, 27.1], [-9.57, 1.97, 25.07], [-11.65, 3.96, 25.04], [-11.7, 2.1, 22.87], [-9.57, 3.98, 23.24], [-9.56, 1.65, 20.11], [-10.87, 4.04, 20.93], [-7.52, 1.96, 31.52], [-5.48, 3.92, 31.17], [-5.48, 1.96, 29.22], [-7.52, 3.93, 29.24], [-7.52, 1.96, 27.13], [-5.48, 3.93, 27.1], [-5.47, 2.0, 25.02], [-7.48, 3.96, 25.04], [-7.45, 2.08, 22.88], [-5.48, 3.9, 21.35], [-4.29, 2.01, 19.78], [-8.23, 4.04, 20.92], [-3.43, 1.96, 31.52], [-1.39, 3.92, 31.17], [-1.39, 1.96, 29.22], [-3.43, 3.93, 29.24], [-3.43, 1.96, 27.13], [-1.38, 3.93, 27.1], [-1.38, 1.89, 25.05], [-3.47, 3.89, 25.04], [-3.48, 1.88, 22.82], [-1.38, 3.88, 23.24], [-1.38, 1.02, 20.55], [-2.7, 3.81, 20.93], [-15.71, 1.96, 31.52], [-13.66, 3.92, 31.17], [-13.66, 1.96, 29.22], [-15.71, 3.93, 29.24], [-15.71, 1.96, 27.13], [-13.66, 3.93, 27.1], [-13.67, 2.0, 25.02], [-15.67, 3.89, 25.04], [-15.66, 1.88, 22.83], [-13.66, 3.95, 21.35], [-14.76, 2.01, 19.8], [-0.05, 3.8, 20.92]], "relaxed_positions_A": [[-6.82, 5.98, 6.96], [-9.55, 1.87, 6.97], [-6.81, 0.87, 6.89], [-9.55, 6.98, 6.88], [-6.82, 2.94, 8.54], [-9.55, 4.9, 8.54], [-10.91, 0.0, 9.15], [-8.18, 0.0, 9.14], [-9.54, 2.39, 9.53], [-6.82, 5.46, 9.53], [-6.82, 1.54, 11.01], [-9.55, 6.3, 11.0], [-10.91, 3.92, 11.4], [-8.18, 3.92, 11.4], [-9.55, 0.99, 11.95], [-6.82, 6.86, 11.95], [-6.82, 1.98, 13.66], [-9.55, 5.86, 13.66], [-6.82, 4.78, 13.66], [-9.55, 3.06, 13.66], [-6.82, 6.9, 15.31], [-9.55, 0.93, 15.34], [-10.9, 3.88, 15.91], [-8.19, 3.88, 15.92], [-9.55, 6.29, 16.33], [-6.83, 1.54, 16.36], [-6.87, 5.43, 17.58], [-9.55, 2.33, 17.7], [-10.91, 7.78, 18.28], [-8.19, 7.78, 18.29], [-9.55, 4.88, 18.7], [-6.88, 2.93, 18.99], [-1.37, 5.98, 6.96], [-4.09, 1.87, 6.97], [-1.36, 0.87, 6.89], [-4.1, 6.98, 6.88], [-1.36, 2.94, 8.54], [-4.09, 4.9, 8.54], [-5.46, 0.0, 9.15], [-2.73, 0.0, 9.14], [-4.09, 2.39, 9.53], [-1.36, 5.46, 9.53], [-1.36, 1.54, 11.01], [-4.09, 6.3, 11.0], [-5.46, 3.92, 11.4], [-2.73, 3.92, 11.4], [-4.09, 0.99, 11.95], [-1.36, 6.86, 11.95], [-1.36, 1.98, 13.66], [-4.09, 5.86, 13.66], [-1.36, 4.78, 13.66], [-4.09, 3.06, 13.66], [-1.36, 6.91, 15.34], [-4.1, 0.94, 15.31], [-5.46, 3.92, 15.9], [-2.72, 3.97, 15.91], [-4.08, 6.31, 16.36], [-1.37, 1.56, 16.33], [-1.36, 5.52, 17.7], [-4.05, 2.41, 17.57], [-5.46, -0.0, 18.18], [-2.72, 0.06, 18.28], [-4.04, 4.92, 18.99], [-1.37, 2.97, 18.7], [-12.28, 5.98, 6.96], [-15.0, 1.87, 6.97], [-12.27, 0.87, 6.89], [-15.01, 6.98, 6.88], [-12.28, 2.94, 8.54], [-15.0, 4.9, 8.54], [-0.0, 0.0, 9.15], [-13.64, 0.0, 9.14], [-15.0, 2.39, 9.53], [-12.27, 5.46, 9.53], [-12.28, 1.54, 11.01], [-15.0, 6.3, 11.0], [-0.0, 3.92, 11.4], [-13.64, 3.92, 11.4], [-15.0, 0.99, 11.95], [-12.28, 6.86, 11.95], [-12.28, 1.98, 13.66], [-15.0, 5.86, 13.66], [-12.28, 4.78, 13.66], [-15.0, 3.06, 13.66], [-12.28, 6.9, 15.31], [-15.0, 0.94, 15.31], [-0.01, 3.96, 15.92], [-13.64, 3.92, 15.9], [-15.02, 6.31, 16.36], [-12.26, 1.54, 16.36], [-12.23, 5.43, 17.57], [-15.05, 2.41, 17.58], [-16.37, 0.06, 18.29], [-13.64, 0.0, 18.18], [-15.07, 4.92, 18.99], [-12.22, 2.93, 18.99], [-11.61, 5.88, 31.54], [-9.57, 0.0, 31.2], [-9.56, 5.89, 29.25], [-11.61, 0.0, 29.27], [-11.61, 5.88, 27.16], [-9.56, 0.0, 27.13], [-9.56, 5.96, 25.07], [-11.62, 0.05, 25.02], [-11.64, 5.97, 22.89], [-9.57, 0.13, 22.98], [-9.56, 6.85, 20.55], [-12.35, 0.6, 20.59], [-7.52, 5.88, 31.54], [-5.47, 0.0, 31.2], [-5.47, 5.89, 29.25], [-7.52, 0.0, 29.27], [-7.52, 5.88, 27.16], [-5.47, 0.0, 27.13], [-5.47, 5.86, 25.03], [-7.51, 0.04, 25.02], [-7.48, 5.98, 22.89], [-5.47, 0.0, 22.99], [-6.48, 5.81, 19.81], [-6.74, 0.6, 20.59], [-3.43, 5.88, 31.54], [-1.38, 0.0, 31.2], [-1.38, 5.89, 29.25], [-3.42, 0.0, 29.27], [-3.42, 5.88, 27.16], [-1.38, 0.0, 27.13], [-1.38, 5.88, 25.08], [-3.44, 7.8, 25.02], [-3.52, 5.73, 22.87], [-1.38, 7.72, 22.99], [-1.36, 6.16, 20.06], [-4.16, 7.25, 20.59], [-15.7, 5.88, 31.54], [-13.66, 0.0, 31.2], [-13.66, 5.89, 29.25], [-15.7, 0.0, 29.27], [-15.7, 5.88, 27.16], [-13.65, 0.0, 27.13], [-13.65, 5.86, 25.03], [-15.69, 7.8, 25.02], [-15.61, 5.74, 22.87], [-13.65, 0.0, 22.99], [-12.62, 5.8, 19.81], [-14.93, 7.24, 20.59], [-11.61, 1.96, 31.54], [-9.57, 3.92, 31.2], [-9.56, 1.96, 29.25], [-11.61, 3.92, 29.27], [-11.61, 1.96, 27.16], [-9.56, 3.93, 27.13], [-9.56, 1.97, 25.08], [-11.65, 3.95, 25.06], [-11.7, 2.12, 22.87], [-9.56, 3.97, 23.26], [-9.56, 1.68, 20.06], [-10.87, 4.12, 20.95], [-7.52, 1.96, 31.54], [-5.47, 3.92, 31.2], [-5.47, 1.96, 29.25], [-7.52, 3.92, 29.27], [-7.52, 1.96, 27.16], [-5.47, 3.93, 27.13], [-5.47, 1.99, 25.03], [-7.48, 3.95, 25.06], [-7.43, 2.11, 22.87], [-5.47, 3.91, 21.43], [-4.43, 2.04, 19.8], [-8.24, 4.12, 20.95], [-3.43, 1.96, 31.54], [-1.38, 3.92, 31.2], [-1.38, 1.96, 29.25], [-3.42, 3.92, 29.27], [-3.42, 1.96, 27.16], [-1.38, 3.93, 27.13], [-1.38, 1.89, 25.07], [-3.46, 3.9, 25.06], [-3.46, 1.87, 22.88], [-1.38, 3.88, 23.26], [-1.38, 1.0, 20.55], [-2.68, 3.73, 20.95], [-15.7, 1.96, 31.54], [-13.66, 3.92, 31.2], [-13.66, 1.96, 29.25], [-15.7, 3.92, 29.27], [-15.7, 1.96, 27.16], [-13.65, 3.93, 27.13], [-13.66, 1.99, 25.03], [-15.66, 3.9, 25.06], [-15.67, 1.87, 22.89], [-13.65, 3.93, 21.44], [-14.66, 2.04, 19.81], [-0.06, 3.72, 20.95]], "largest_force_eV_per_A": 0.018}, "notes_on_the_results": {"warnings": ["The joined cell has rearranged, moving an atom of Pt in YPt₃ by 1.6 Å, and another search could end elsewhere."]}, "run_times": ["structure search with the learned potential PET-MAD and D3 (192 atoms): 507 s on 16 vCPUs (AMD EPYC).", "r²SCAN+rVV10 relaxation of a slab in our DFT code, 7 runs (96 to 192 atoms): 108 to 1,982 s each on 16 vCPUs (AMD EPYC, Intel Xeon).", "r²SCAN+rVV10 single point of a slab in our DFT code, 7 runs (96 to 192 atoms): 80 to 1,245 s each on 16 vCPUs (AMD EPYC, Intel Xeon)."]}